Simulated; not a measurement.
{"formula": "Sr3Mg2Zn9", "space_group": "Immm", "property": "relaxed structure and formation energy", "method": {"name": "r²SCAN", "program": "dft", "known_error": "On alloys and other crystals with few anions or none in our tests, it missed measured formation enthalpies by 0.05 eV per atom and volumes by 1.5% on average. Its competing phases and elements may have used any of our builds. Put on one zero, their energies agreed within 0.13 meV per atom in nine of ten, but about one magnetic run in fifty ended in another state."}, "notes": ["A learned potential took the relaxation's first steps, and DFT finished it. No distortion of lower symmetry was looked for, except any that an order of spins or orbitals brings, so the crystal may be unstable against one.", "The hull is built from a list of measured and predicted phases of these elements, in the same method. Most of those were relaxed by a learned potential and then loosely by DFT, which in a few left the potential's cell as it was.", "The states at the Fermi level are averaged over about 0.1 eV.", "A label such as Sr1 counts that element's sites, in the structure's order.", "The formation energy is relative to fcc Sr (ferromagnetic in r²SCAN, unlike the real metal; the moments lower that metal by about 8 meV per Sr atom), hcp Mg and hcp Zn.", "Our list of phases has no other structure of this formula, so none was compared."], "structure": {"cell": {"a": 4.598, "b": 9.108, "c": 13.998}, "sites": [["Sr", "2a", 0, 0, 0], ["Sr", "4i", 0, 0, 0.2903], ["Mg", "4h", 0, 0.183, 0.5], ["Zn", "2d", 0.5, 0, 0.5], ["Zn", "8l", 0, 0.2876, 0.135], ["Zn", "8l", 0, 0.3528, 0.3335]], "relaxed_in": "r²SCAN", "before_relaxation": {"source": "a calculated one from the Alexandria database", "space_group": "Immm", "cell": {"a": 4.613, "b": 9.295, "c": 14.12}, "sites": [["Sr", "2a", 0, 0, 0], ["Sr", "4i", 0, 0, 0.2903], ["Mg", "4h", 0, 0.1845, 0.5], ["Zn", "2d", 0.5, 0, 0.5], ["Zn", "8l", 0, 0.2869, 0.1355], ["Zn", "8l", 0, 0.354, 0.3354]]}}, "values": {"formation_energy_eV_per_atom": -0.22, "energy_above_hull_meV_per_atom": 8, "cohesive_energy_eV_per_atom": 1.8, "band_gap_eV": 0.0, "states_at_fermi_level_per_eV_per_atom": 0.4, "unenhanced_sommerfeld_coefficient_mJ_per_K2_per_mol_of_atoms": 0.94, "density_g_per_cm3": 5.1, "volume_Å3_per_atom": 20.93, "magnetic_order": "none", "dimensions_of_bonding": 3, "is_polar": false, "nearest_neighbours_Å": {"Zn–Zn": 2.67, "Mg–Zn": 2.8, "Sr–Zn": 3.18}, "neighbours": {"Sr1": "12 Zn (4 at 3.23 and 8 at 3.54 Å) and 4 Mg at 3.69 Å", "Sr2": "12 Zn (8 at 3.18, 2 at 3.27 and 2 at 3.40 Å) and 2 Mg at 3.38 Å", "Mg": "8 Zn (2 at 2.80, 2 at 2.84 and 4 at 2.99 Å), 1 Mg at 3.33 Å and 4 Sr (2 at 3.38 and 2 at 3.69 Å)", "Zn1": "4 Zn at 2.70 Å and 4 Mg at 2.84 Å", "Zn2": "4 Zn (2 at 2.67, 1 at 2.70 and 1 at 2.84 Å), 2 Mg at 2.99 Å and 4 Sr (2 at 3.18, 1 at 3.23 and 1 at 3.40 Å)", "Zn3": "4 Zn (2 at 2.67, 1 at 2.68 and 1 at 2.84 Å), 1 Mg at 2.80 Å and 5 Sr (2 at 3.18, 1 at 3.27 and 2 at 3.54 Å)"}, "lowest_mixture_of_other_formulas": [{"formula": "SrZn5", "space_group": "Pnma", "share_of_atoms": 0.571, "formation_energy_eV_per_atom": -0.26, "structure_is_from": "the Materials Project"}, {"formula": "SrMg2Zn", "space_group": "Cmcm", "share_of_atoms": 0.286, "formation_energy_eV_per_atom": -0.156, "structure_is_from": "Alexandria"}, {"formula": "SrZn2", "space_group": "Imma", "share_of_atoms": 0.143, "formation_energy_eV_per_atom": -0.246, "structure_is_from": "the Materials Project"}], "energy_above_that_mixture_meV_per_atom": 8}, "notes_on_the_results": {"notes": ["The relaxed crystal is itself among the listed phases, one from Alexandria.", "No lower state came from starting with parallel spins."]}, "run_times": {"relaxation_and_ground_state": ["The learned potential PET-MAD, first guess at the structure, which DFT may not use (14 atoms): 9 s on 4 vCPUs (AMD EPYC).", "r²SCAN single point, 2 runs (14 atoms): 15 s (135 k-points, light settings) and 19 s (45 k-points, spin-polarised) on 4 vCPUs (AMD EPYC).", "r²SCAN single point, 3 runs (14 atoms): from 8 s (135 k-points, spin-polarised, light settings) to 13 s (324 k-points) on 16 vCPUs (AMD EPYC), summing to 31 s.", "r²SCAN relaxation (14 atoms, 135 k-points, 7 steps): 17 s on 16 vCPUs (AMD EPYC).", "r²SCAN single point with band energies (14 atoms, 144 k-points, bands at 135 k-points): 20 s on 16 vCPUs (AMD EPYC).", "Together these used 21 vCPU-minutes."]}}